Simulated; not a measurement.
{"material": "Zn(0001) on Sc₂Si₂O₇(110) (thortveitite structure)", "family": "metal films on oxides and halides", "design": {"metal": "Zn(0001)", "substrate": "Sc2Si2O7(110)"}, "interface": "Zn(0001) on Sc₂Si₂O₇(110) (thortveitite structure)", "metal_structure": "hcp", "model": "A clean film on a clean face, at 0 K. It is strained to a common cell with at least six of its atoms to a layer, and never to a smaller one or a multiple of that, even where the two lattices match, so it usually meets the face at many different sites. The work of adhesion is the work to part them, or twice the metal's surface energy if that is less. The contact angle follows from it by the Young–Dupré equation.", "method": "r²SCAN+rVV10 with PAW at 450 eV, in the DFT code. The learned potential PET-MAD searched for the face's reconstruction and the film's placing, and DFT relaxed the lowest that it found, with the ceramic's lower half held and the film's outer layers rigid. There is no dipole correction. Each material's crystal and surface energy, and an insulator's band edges, were calculated once beforehand, and aren't among this design's timed runs.", "check_against_measurements": {"summary": "The work of adhesion was compared with published wetting, mostly read at second hand (Harding 1970, Ogino 1973, Li 1992, Gladkikh 2015, and others). Nearly all is of liquid drops, whose works were divided by 0.78, the median ratio of the liquids' measured tensions to the calculated surface energies. On 46 pairs, changes were 0.73 J/m² off, against 0.84 for predicting none, but changes of substrate alone were no better than predicting none, and Fe, Co and Ni on silica came out about 1 J/m² too low. So the least change is supported only for a change of metal. A single contact angle, fitted to all pairs, does better, at 0.60. Pairs that reacted in the laboratory were left out, though some are allowed here, such as Ti on MgO. The angle was not scored, and the height and the barrier are unchecked. Three pairs that were found later, on Y₂O₃ and BaTiO₃, were missed by 0.4 to 0.6 J/m², and leave those figures nearly as they are. Only 16 of the listed crystals were compared, so the rest are unchecked, as are films of Sb, Bi and compounds.", "properties": {"work of adhesion": {"bar": "missed, with an error in a change of 0.73 J/m² where at most 0.45 was allowed, and 73% of signs right where 80% were needed", "least_change_taken_as_resolved": "0.8 J/m²"}}, "failed": {"a work of adhesion's change between two substrates": "an error in a change of 0.68 J/m², against a bar of 0.45 and 0.60 for predicting no change"}}, "work_of_adhesion_J_per_m2": 0.46, "work_to_part_J_per_m2": 0.46, "work_to_part_before_sides_relax_J_per_m2": 0.59, "work_to_part_by_PET_MAD_J_per_m2": 0.32, "given_back_as_sides_relax_J_per_m2": {"film": 0.07, "ceramic": 0.06}, "contact_angle_degrees": 102, "metal_surface_energy_J_per_m2": 0.58, "ceramic_surface_energy_mean_of_both_faces_J_per_m2": 1.24, "first_layer_above_highest_ceramic_atom_angstrom": 2.43, "first_layer_to_nearest_ceramic_atom": {"Zn–O": {"least_angstrom": 2.16, "mean_angstrom": 2.97, "film_atoms": 12, "film_atoms_near_the_least": 3, "near_means_within_angstrom": 0.35}, "Zn–Sc": {"least_angstrom": 3.25, "mean_angstrom": 3.59, "film_atoms": 12, "film_atoms_near_the_least": 7, "near_means_within_angstrom": 0.35}, "Zn–Si": {"least_angstrom": 3.34, "mean_angstrom": 3.9, "film_atoms": 12, "film_atoms_near_the_least": 4, "near_means_within_angstrom": 0.35}}, "in_the_top_angstrom_of_a_cell_of_the_bare_face": "2 O, 1 Sc and 1 Si", "area_angstrom2": 74.3, "film_principal_strains": [0.0506, -0.0072], "angle_as_laid_between_film_shortest_in_plane_bond_and_face_shortest_repeat_degrees": 19.7, "k_mesh": [5, 2, 1], "electron_barrier_with_HSE06_edges_eV": 1.74, "ceramic_HSE06_gap_on_its_mesh_eV": 6.42, "barrier_range_over_the_middle_atoms_eV": 0.32, "barrier_definition": "The bulk's HSE06 conduction edge, lined up on the electrostatic potential at the slab's middle atoms, less the slab's r²SCAN+rVV10 Fermi level. The range is the span of those atoms' line-ups. That span is between single sites of a thin, relaxed slab, and isn't the mean's error. In 173 test designs the innermost atoms alone moved the mean by at most about 0.25 eV.", "bulk_HSE06_and_r2SCAN_edges_seconds_on_16_CPUs": 15, "crystals": ["Sc₂Si₂O₇ is indexed in C2/m, with a = 6.503 Å, b = 8.477 Å, c = 4.677 Å, β = 102.8°, as DFT relaxed it. It started from the Crystallography Open Database's entry 1528085, which PET-MAD relaxed first."], "structure_relaxed_by_PET_MAD": {"cell_angstrom": [[-0.718, 5.293, 0.0], [-14.03, 0.0, 0.0], [0.0, 0.0, 29.862]], "elements": ["O", "O", "O", "O", "O", "O", "Sc", "Sc", "Sc", "Si", "Si", "Si", "O", "O", "O", "O", "O", "O", "O", "O", "O", "Si", "Si", "Si", "Sc", "Sc", "Sc", "O", "O", "O", "O", "O", "O", "O", "O", "O", "O", "O", "O", "Sc", "Sc", "Sc", "Si", "Si", "Si", "O", "O", "O", "O", "O", "O", "O", "O", "O", "Si", "Si", "Si", "Sc", "Sc", "Sc", "O", "O", "O", "O", "O", "O", "Zn", "Zn", "Zn", "Zn", "Zn", "Zn", "Zn", "Zn", "Zn", "Zn", "Zn", "Zn", "Zn", "Zn", "Zn", "Zn", "Zn", "Zn", "Zn", "Zn", "Zn", "Zn", "Zn", "Zn", "Zn", "Zn", "Zn", "Zn", "Zn", "Zn", "Zn", "Zn", "Zn", "Zn", "Zn", "Zn", "Zn", "Zn", "Zn", "Zn", "Zn", "Zn", "Zn", "Zn", "Zn", "Zn", "Zn", "Zn"], "positions_angstrom": [[-7.572, 2.841, 5.71], [-2.895, 2.841, 5.71], [-12.248, 2.841, 5.71], [-4.588, 0.569, 5.5], [-13.941, 0.569, 5.5], [-9.265, 0.569, 5.5], [-6.718, 4.608, 6.15], [-2.041, 4.608, 6.15], [-11.395, 4.608, 6.15], [-8.347, 1.584, 6.372], [-3.671, 1.584, 6.372], [-13.024, 1.584, 6.372], [-7.261, 0.571, 7.137], [-2.584, 0.571, 7.137], [-11.938, 0.571, 7.137], [-9.28, 2.179, 7.575], [-4.604, 2.179, 7.575], [-13.957, 2.179, 7.575], [-6.113, 4.307, 8.031], [-1.436, 4.307, 8.031], [-10.79, 4.307, 8.031], [-5.221, 3.122, 8.72], [-0.545, 3.122, 8.72], [-9.898, 3.122, 8.72], [-6.827, 0.227, 9.165], [-2.15, 0.227, 9.165], [-11.504, 0.227, 9.165], [-8.7, 3.803, 9.593], [-4.024, 3.803, 9.593], [-13.377, 3.803, 9.593], [-6.17, 2.132, 9.595], [-1.494, 2.132, 9.595], [-10.847, 2.132, 9.595], [-8.22, 0.975, 10.625], [-3.53, 0.976, 10.595], [-12.878, 0.969, 10.607], [-6.458, 4.678, 10.797], [-1.769, 4.65, 10.779], [-11.132, 4.649, 10.776], [-7.562, 2.897, 11.07], [-2.887, 2.894, 11.071], [-12.245, 2.895, 11.078], [-9.857, 5.293, 11.549], [-5.17, 5.322, 11.546], [-14.523, 5.303, 11.541], [-8.985, 4.119, 12.28], [-4.3, 4.14, 12.266], [-13.654, 4.144, 12.306], [-4.95, 1.079, 12.674], [-0.328, 1.05, 12.642], [-9.717, 0.979, 12.697], [-7.085, 2.571, 13.097], [-2.373, 2.594, 13.13], [-11.754, 2.598, 13.138], [-5.979, 1.583, 13.823], [-1.304, 1.55, 13.829], [-10.674, 1.575, 13.85], [-8.278, 3.842, 14.156], [-3.626, 3.824, 14.139], [-13.007, 3.816, 14.198], [-9.738, 2.527, 14.782], [-5.131, 2.604, 14.776], [-0.372, 2.443, 14.825], [-6.702, 0.303, 14.468], [-2.059, 0.286, 14.48], [-11.46, 0.35, 14.573], [-24.426, 7.677, 16.878], [-24.057, 5.036, 17.408], [-21.996, 6.741, 17.422], [-21.634, 4.063, 17.422], [-19.527, 5.788, 17.408], [-17.474, 7.716, 17.381], [-19.226, 3.161, 16.848], [-17.043, 5.078, 17.125], [-14.965, 6.939, 16.891], [-14.538, 4.344, 17.383], [-26.492, 5.899, 16.824], [-26.146, 3.251, 17.407], [-25.047, 6.163, 19.663], [-24.67, 3.485, 19.616], [-22.58, 5.264, 19.706], [-22.938, 7.91, 19.718], [-20.099, 4.393, 19.69], [-17.985, 6.166, 19.641], [-20.436, 7.085, 19.644], [-17.647, 3.542, 19.699], [-15.542, 5.315, 19.697], [-15.886, 7.952, 19.519], [-27.116, 4.412, 19.716], [-27.492, 7.024, 19.613], [-24.43, 7.669, 21.991], [-24.071, 5.022, 21.991], [-21.972, 6.787, 21.991], [-21.613, 4.14, 21.991], [-19.514, 5.905, 21.991], [-17.416, 7.669, 21.991], [-19.155, 3.258, 21.991], [-17.056, 5.022, 21.991], [-14.958, 6.787, 21.991], [-14.598, 4.14, 21.991], [-26.529, 5.905, 21.991], [-26.17, 3.258, 21.991], [-25.01, 6.199, 24.362], [-24.651, 3.552, 24.362], [-22.552, 5.316, 24.362], [-22.912, 7.963, 24.362], [-20.094, 4.434, 24.362], [-17.996, 6.199, 24.362], [-20.454, 7.081, 24.362], [-17.636, 3.552, 24.362], [-15.538, 5.316, 24.362], [-15.896, 7.963, 24.362], [-27.109, 4.434, 24.362], [-27.468, 7.081, 24.362]]}, "structure_relaxed_by_DFT": {"cell_angstrom": [[-0.718, 5.293, 0.0], [-14.03, 0.0, 0.0], [0.0, 0.0, 29.862]], "elements": ["O", "O", "O", "O", "O", "O", "Sc", "Sc", "Sc", "Si", "Si", "Si", "O", "O", "O", "O", "O", "O", "O", "O", "O", "Si", "Si", "Si", "Sc", "Sc", "Sc", "O", "O", "O", "O", "O", "O", "O", "O", "O", "O", "O", "O", "Sc", "Sc", "Sc", "Si", "Si", "Si", "O", "O", "O", "O", "O", "O", "O", "O", "O", "Si", "Si", "Si", "Sc", "Sc", "Sc", "O", "O", "O", "O", "O", "O", "Zn", "Zn", "Zn", "Zn", "Zn", "Zn", "Zn", "Zn", "Zn", "Zn", "Zn", "Zn", "Zn", "Zn", "Zn", "Zn", "Zn", "Zn", "Zn", "Zn", "Zn", "Zn", "Zn", "Zn", "Zn", "Zn", "Zn", "Zn", "Zn", "Zn", "Zn", "Zn", "Zn", "Zn", "Zn", "Zn", "Zn", "Zn", "Zn", "Zn", "Zn", "Zn", "Zn", "Zn", "Zn", "Zn", "Zn", "Zn"], "positions_angstrom": [[-7.572, 2.841, 5.71], [-2.895, 2.841, 5.71], [-12.248, 2.841, 5.71], [-4.588, 0.569, 5.5], [-13.941, 0.569, 5.5], [-9.265, 0.569, 5.5], [-6.718, 4.608, 6.15], [-2.041, 4.608, 6.15], [-11.395, 4.608, 6.15], [-8.347, 1.584, 6.372], [-3.671, 1.584, 6.372], [-13.024, 1.584, 6.372], [-7.261, 0.571, 7.137], [-2.584, 0.571, 7.137], [-11.938, 0.571, 7.137], [-9.28, 2.179, 7.575], [-4.604, 2.179, 7.575], [-13.957, 2.179, 7.575], [-6.113, 4.307, 8.031], [-1.436, 4.307, 8.031], [-10.79, 4.307, 8.031], [-5.221, 3.122, 8.72], [-0.545, 3.122, 8.72], [-9.898, 3.122, 8.72], [-6.827, 0.227, 9.165], [-2.15, 0.227, 9.165], [-11.504, 0.227, 9.165], [-8.7, 3.803, 9.593], [-4.024, 3.803, 9.593], [-13.377, 3.803, 9.593], [-6.17, 2.132, 9.595], [-1.494, 2.132, 9.595], [-10.847, 2.132, 9.595], [-8.223, 0.98, 10.577], [-3.539, 0.983, 10.554], [-12.882, 0.976, 10.55], [-6.457, 4.674, 10.765], [-1.77, 4.653, 10.751], [-11.129, 4.646, 10.749], [-7.575, 2.904, 11.087], [-2.897, 2.9, 11.088], [-12.258, 2.9, 11.099], [-9.867, 5.317, 11.525], [-5.179, 5.339, 11.523], [-14.53, 5.329, 11.51], [-8.99, 4.158, 12.266], [-4.306, 4.17, 12.251], [-13.659, 4.184, 12.281], [-4.976, 1.136, 12.604], [-0.329, 1.145, 12.547], [-9.73, 1.067, 12.612], [-7.102, 2.606, 13.088], [-2.4, 2.614, 13.103], [-11.763, 2.632, 13.125], [-5.976, 1.622, 13.792], [-1.289, 1.593, 13.777], [-10.673, 1.601, 13.816], [-8.296, 3.87, 14.158], [-3.627, 3.859, 14.14], [-13.011, 3.852, 14.19], [-9.733, 2.538, 14.752], [-5.12, 2.628, 14.738], [-0.375, 2.498, 14.757], [-6.693, 0.33, 14.416], [-2.006, 0.298, 14.392], [-11.432, 0.358, 14.506], [-24.437, 7.673, 16.91], [-24.068, 5.028, 17.296], [-21.995, 6.739, 17.296], [-21.629, 4.081, 17.322], [-19.531, 5.806, 17.296], [-17.442, 7.668, 17.315], [-19.205, 3.161, 16.947], [-17.068, 5.012, 17.231], [-14.965, 6.88, 16.996], [-14.574, 4.262, 17.293], [-26.524, 5.923, 16.992], [-26.163, 3.269, 17.319], [-25.039, 6.199, 19.515], [-24.658, 3.529, 19.517], [-22.571, 5.294, 19.57], [-22.944, 7.934, 19.562], [-20.107, 4.398, 19.554], [-18.006, 6.172, 19.545], [-20.457, 7.082, 19.518], [-17.657, 3.542, 19.556], [-15.55, 5.321, 19.552], [-15.886, 7.964, 19.47], [-27.114, 4.451, 19.562], [-27.487, 7.065, 19.526], [-24.441, 7.658, 21.808], [-24.082, 5.012, 21.808], [-21.983, 6.776, 21.808], [-21.624, 4.129, 21.808], [-19.525, 5.894, 21.808], [-17.426, 7.658, 21.808], [-19.166, 3.247, 21.808], [-17.067, 5.012, 21.808], [-14.968, 6.776, 21.808], [-14.609, 4.129, 21.808], [-26.54, 5.894, 21.808], [-26.181, 3.247, 21.808], [-25.021, 6.188, 24.179], [-24.662, 3.541, 24.179], [-22.563, 5.306, 24.179], [-22.922, 7.952, 24.179], [-20.105, 4.423, 24.179], [-18.006, 6.188, 24.179], [-20.464, 7.07, 24.179], [-17.647, 3.541, 24.179], [-15.548, 5.306, 24.179], [-15.907, 7.952, 24.179], [-27.12, 4.423, 24.179], [-27.479, 7.07, 24.179]]}, "run_times": ["search of a film's placings with PET-MAD (114 atoms): 116 s on 16 vCPUs (AMD EPYC).", "r²SCAN+rVV10 relaxation of a slab, 5 runs (48 to 114 atoms): 48 to 419 s each on 16 vCPUs (AMD EPYC, Intel Xeon).", "r²SCAN+rVV10 levels of a slab (114 atoms): 92 s on 16 vCPUs (AMD EPYC)."]}